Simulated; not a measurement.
{"material": "amorphous CaHfO₃ on GaN", "family": "amorphous insulators on GaN and silicon carbide", "design": {"channel": "GaN", "host": "Hf", "guest": "Ca", "share": 0.5, "nitrogen": 0}, "what": "one periodic stack of amorphous CaHfO₃ and GaN(0001), with two interfaces", "formula": "Ca22Ga120Hf22H18N120O75", "method": "Quenched from the melt with the learned potential PET-MAD, and partly relaxed in r²SCAN with the channel's inner planes held. The barriers use this stack's line-up, HSE06 edges for the channel, and dielectric-dependent PBE0 edges for the vibrating glass. The channel is two mirrored halves, whose backs are capped with hydrogen and face each other across a gap.", "check_against_measurements": {"summary": "Barriers for holes were compared with 18 photoemission values from three groups, mostly of simple oxides on GaN. A change of insulator within one group's values was 0.63 eV off, against 1.03 eV for predicting no change, but among the metal oxides alone it was hardly better than predicting no change. Barriers for electrons failed the same check (1.6 eV off, no better than no change), and oxynitrides, the interface's own dipole and the other properties are unchecked.", "properties": {"barrier for holes": {"bar": "missed, with an error in a change of 0.63 eV, where 0.5 was allowed and predicting no change gives 1.03", "least_change_taken_as_resolved": "0.65 eV"}}, "failed": {"barrier for electrons": "an error in a change of 1.63 eV, against a bar of 0.50 and 1.60 for predicting no change"}}, "known_limit": "Against 12 measured cases on GaN and SiC, ten of this method's conduction edges were within about 0.8 eV, as often high as low. MgO's was about 3 eV too low, and that of an oxide of Al and Ti 1.5 eV too high. So a change in the barrier for electrons between insulators was no better than predicting none.", "caveats": ["By our own rule, a cell is partly crystallised if its cations' strongest Bragg peak is over half a perfect crystal's. Glassy ones have 0.15 to 0.4 of it, and some lie between.", "The hybrid's gaps of these glasses can miss those of real films by about 2 eV either way. Silica's is 9.9 eV against a measured 8.9 (Afanas'ev and Stesmans, 2000), and MgO's barriers on GaN are 2.3 eV for holes and 0.1 for electrons, against a measured 1.2 and 2.8 (Supardan and colleagues, 2019)."], "against_photoemission": "This very pair wasn't compared. In the check's HfO₂ on GaN, the barrier for holes is 0.31 eV above the median of 2 series of measurements (whose values span 1.3 eV). This design may miss by another amount.", "quench_ps": 13.8, "partly_crystallised": false, "strongest_bragg_peak_of_the_cations": 0.226, "barriers_ev": {"electrons": 1.083, "holes": 1.709}, "r2scan_gap_at_one_k_point_ev": 2.362, "largest_force_left_ev_angstrom": 0.034, "structure_from_learned_potential": {"lattice_angstrom": [[9.567, 5.524, 0.0], [-9.567, 5.524, 0.0], [0.0, 0.0, 47.74]], "sites_fractional": [["Ga", 0.0058, 0.5048, 0.5895], ["Ga", 0.1729, 0.8349, 0.5902], ["Ga", 0.0032, 0.0021, 0.5872], ["Ga", 0.1689, 0.3346, 0.5881], ["Ga", 0.3376, 0.6658, 0.5883], ["Ga", 0.3348, 0.1648, 0.5861], ["Ga", 0.5023, 0.4997, 0.5872], ["Ga", 0.6683, 0.8275, 0.5876], ["Ga", 0.5015, 0.9966, 0.586], ["Ga", 0.6683, 0.331, 0.5866], ["Ga", 0.8401, 0.6689, 0.5885], ["Ga", 0.8384, 0.1677, 0.5869], ["N", 0.1723, 0.6689, 0.575], ["N", 0.3358, 0.9988, 0.5737], ["N", 0.1695, 0.1683, 0.574], ["N", 0.3353, 0.4989, 0.5744], ["N", 0.5031, 0.831, 0.574], ["N", 0.5025, 0.3334, 0.5739], ["N", 0.6704, 0.6639, 0.574], ["N", 0.8335, 0.9979, 0.5745], ["N", 0.6702, 0.1652, 0.5739], ["N", 0.836, 0.499, 0.5748], ["N", 0.0064, 0.8364, 0.5748], ["N", 0.0032, 0.3359, 0.5745], ["Ga", 0.1673, 0.6671, 0.5341], ["Ga", 0.3327, 0.9988, 0.5332], ["Ga", 0.1669, 0.167, 0.5332], ["Ga", 0.3332, 0.4998, 0.5335], ["Ga", 0.5001, 0.8325, 0.5333], ["Ga", 0.5004, 0.3337, 0.5331], ["Ga", 0.6674, 0.6663, 0.5334], ["Ga", 0.8332, 0.9994, 0.5334], ["Ga", 0.6673, 0.1666, 0.5331], ["Ga", 0.8343, 0.5003, 0.5339], ["Ga", 0.0012, 0.8335, 0.5339], ["Ga", 0.0007, 0.3344, 0.5337], ["N", 0.0, 0.5, 0.5199], ["N", 0.1667, 0.8333, 0.5199], ["N", 0.0, 0.0, 0.5199], ["N", 0.1667, 0.3333, 0.5199], ["N", 0.3333, 0.6667, 0.5199], ["N", 0.3333, 0.1667, 0.5199], ["N", 0.5, 0.5, 0.5199], ["N", 0.6667, 0.8333, 0.5199], ["N", 0.5, 0.0, 0.5199], ["N", 0.6667, 0.3333, 0.5199], ["N", 0.8333, 0.6667, 0.5199], ["N", 0.8333, 0.1667, 0.5199], ["Ga", 0.0, 0.5, 0.4789], ["Ga", 0.1667, 0.8333, 0.4789], ["Ga", 0.0, 0.0, 0.4789], ["Ga", 0.1667, 0.3333, 0.4789], ["Ga", 0.3333, 0.6667, 0.4789], ["Ga", 0.3333, 0.1667, 0.4789], ["Ga", 0.5, 0.5, 0.4789], ["Ga", 0.6667, 0.8333, 0.4789], ["Ga", 0.5, 0.0, 0.4789], ["Ga", 0.6667, 0.3333, 0.4789], ["Ga", 0.8333, 0.6667, 0.4789], ["Ga", 0.8333, 0.1667, 0.4789], ["N", 0.1667, 0.6667, 0.4655], ["N", 0.3333, 1.0, 0.4655], ["N", 0.1667, 0.1667, 0.4655], ["N", 0.3333, 0.5, 0.4655], ["N", 0.5, 0.8333, 0.4655], ["N", 0.5, 0.3333, 0.4655], ["N", 0.6667, 0.6667, 0.4655], ["N", 0.8333, 1.0, 0.4655], ["N", 0.6667, 0.1667, 0.4655], ["N", 0.8333, 0.5, 0.4655], ["N", 0.0, 0.8333, 0.4655], ["N", 1.0, 0.3333, 0.4655], ["Ga", 0.1667, 0.6667, 0.4245], ["Ga", 0.3333, 1.0, 0.4245], ["Ga", 0.1667, 0.1667, 0.4245], ["Ga", 0.3333, 0.5, 0.4245], ["Ga", 0.5, 0.8333, 0.4245], ["Ga", 0.5, 0.3333, 0.4245], ["Ga", 0.6667, 0.6667, 0.4245], ["Ga", 0.8333, 1.0, 0.4245], ["Ga", 0.6667, 0.1667, 0.4245], ["Ga", 0.8333, 0.5, 0.4245], ["Ga", 0.0, 0.8333, 0.4245], ["Ga", 1.0, 0.3333, 0.4245], ["N", 0.0, 0.5, 0.4111], ["N", 0.1667, 0.8333, 0.4111], ["N", 0.0, 0.0, 0.4111], ["N", 0.1667, 0.3333, 0.4111], ["N", 0.3333, 0.6667, 0.4111], ["N", 0.3333, 0.1667, 0.4111], ["N", 0.5, 0.5, 0.4111], ["N", 0.6667, 0.8333, 0.4111], ["N", 0.5, 0.0, 0.4111], ["N", 0.6667, 0.3333, 0.4111], ["N", 0.8333, 0.6667, 0.4111], ["N", 0.8333, 0.1667, 0.4111], ["Ga", 0.0, 0.5, 0.3701], ["Ga", 0.1667, 0.8333, 0.3701], ["Ga", 0.0, 0.0, 0.3701], ["Ga", 0.1667, 0.3333, 0.3701], ["Ga", 0.3333, 0.6667, 0.3701], ["Ga", 0.3333, 0.1667, 0.3701], ["Ga", 0.5, 0.5, 0.3701], ["Ga", 0.6667, 0.8333, 0.3701], ["Ga", 0.5, 0.0, 0.3701], ["Ga", 0.6667, 0.3333, 0.3701], ["Ga", 0.8333, 0.6667, 0.3701], ["Ga", 0.8333, 0.1667, 0.3701], ["N", 0.1667, 0.6667, 0.3567], ["N", 0.3333, 1.0, 0.3567], ["N", 0.1667, 0.1667, 0.3567], ["N", 0.3333, 0.5, 0.3567], ["N", 0.5, 0.8333, 0.3567], ["N", 0.5, 0.3333, 0.3567], ["N", 0.6667, 0.6667, 0.3567], ["N", 0.8333, 1.0, 0.3567], ["N", 0.6667, 0.1667, 0.3567], ["N", 0.8333, 0.5, 0.3567], ["N", 0.0, 0.8333, 0.3567], ["N", 1.0, 0.3333, 0.3567], ["H", 0.3333, 1.0, 0.3353], ["H", 0.1667, 0.1667, 0.3353], ["H", 0.3333, 0.5, 0.3353], ["H", 0.5, 0.8333, 0.3353], ["H", 0.6667, 0.6667, 0.3353], ["H", 0.6667, 0.1667, 0.3353], ["H", 0.8333, 0.5, 0.3353], ["H", 0.0, 0.8333, 0.3353], ["H", 1.0, 0.3333, 0.3353], ["Ga", 0.9924, 0.4936, 0.9999], ["Ga", 0.1577, 0.8247, 0.9979], ["Ga", 0.9946, 0.995, 0.0002], ["Ga", 0.1689, 0.3338, 0.0007], ["Ga", 0.3355, 0.6674, 0.9995], ["Ga", 0.3263, 0.1617, 0.9983], ["Ga", 0.5211, 0.5094, 0.0005], ["Ga", 0.6672, 0.8385, 0.0014], ["Ga", 0.4934, 1.0, 0.0019], ["Ga", 0.6618, 0.3332, 0.9989], ["Ga", 0.8119, 0.6548, 0.0005], ["Ga", 0.8307, 0.1669, 0.0019], ["N", 0.1641, 0.6603, 0.0123], ["N", 0.323, 0.9949, 0.0132], ["N", 0.1632, 0.1633, 0.0132], ["N", 0.3416, 0.5012, 0.0112], ["N", 0.4971, 0.8346, 0.014], ["N", 0.4942, 0.3289, 0.0127], ["N", 0.6654, 0.6785, 0.0171], ["N", 0.8336, 0.0027, 0.0142], ["N", 0.6632, 0.167, 0.0137], ["N", 0.8282, 0.4965, 0.0136], ["N", 0.9887, 0.8241, 0.012], ["N", 0.0014, 0.333, 0.0141], ["Ga", 0.1665, 0.6662, 0.0536], ["Ga", 0.3313, 0.9994, 0.054], ["Ga", 0.1667, 0.1661, 0.0541], ["Ga", 0.3354, 0.5009, 0.0536], ["Ga", 0.4998, 0.8332, 0.0546], ["Ga", 0.4991, 0.3321, 0.0538], ["Ga", 0.6669, 0.6681, 0.0562], ["Ga", 0.8335, 0.9999, 0.0548], ["Ga", 0.6664, 0.1671, 0.0545], ["Ga", 0.8328, 0.4993, 0.0543], ["Ga", 0.9983, 0.8317, 0.0535], ["Ga", 0.0006, 0.3337, 0.0546], ["N", 0.0, 0.5, 0.0678], ["N", 0.1667, 0.8333, 0.0678], ["N", 0.0, 0.0, 0.0678], ["N", 0.1667, 0.3333, 0.0678], ["N", 0.3333, 0.6667, 0.0678], ["N", 0.3333, 0.1667, 0.0678], ["N", 0.5, 0.5, 0.0678], ["N", 0.6667, 0.8333, 0.0678], ["N", 0.5, 0.0, 0.0678], ["N", 0.6667, 0.3333, 0.0678], ["N", 0.8333, 0.6667, 0.0678], ["N", 0.8333, 0.1667, 0.0678], ["Ga", 0.0, 0.5, 0.1088], ["Ga", 0.1667, 0.8333, 0.1088], ["Ga", 0.0, 0.0, 0.1088], ["Ga", 0.1667, 0.3333, 0.1088], ["Ga", 0.3333, 0.6667, 0.1088], ["Ga", 0.3333, 0.1667, 0.1088], ["Ga", 0.5, 0.5, 0.1088], ["Ga", 0.6667, 0.8333, 0.1088], ["Ga", 0.5, 0.0, 0.1088], ["Ga", 0.6667, 0.3333, 0.1088], ["Ga", 0.8333, 0.6667, 0.1088], ["Ga", 0.8333, 0.1667, 0.1088], ["N", 0.1667, 0.6667, 0.1222], ["N", 0.3333, 1.0, 0.1222], ["N", 0.1667, 0.1667, 0.1222], ["N", 0.3333, 0.5, 0.1222], ["N", 0.5, 0.8333, 0.1222], ["N", 0.5, 0.3333, 0.1222], ["N", 0.6667, 0.6667, 0.1222], ["N", 0.8333, 1.0, 0.1222], ["N", 0.6667, 0.1667, 0.1222], ["N", 0.8333, 0.5, 0.1222], ["N", 0.0, 0.8333, 0.1222], ["N", 1.0, 0.3333, 0.1222], ["Ga", 0.1667, 0.6667, 0.1632], ["Ga", 0.3333, 1.0, 0.1632], ["Ga", 0.1667, 0.1667, 0.1632], ["Ga", 0.3333, 0.5, 0.1632], ["Ga", 0.5, 0.8333, 0.1632], ["Ga", 0.5, 0.3333, 0.1632], ["Ga", 0.6667, 0.6667, 0.1632], ["Ga", 0.8333, 1.0, 0.1632], ["Ga", 0.6667, 0.1667, 0.1632], ["Ga", 0.8333, 0.5, 0.1632], ["Ga", 0.0, 0.8333, 0.1632], ["Ga", 1.0, 0.3333, 0.1632], ["N", 0.0, 0.5, 0.1766], ["N", 0.1667, 0.8333, 0.1766], ["N", 0.0, 0.0, 0.1766], ["N", 0.1667, 0.3333, 0.1766], ["N", 0.3333, 0.6667, 0.1766], ["N", 0.3333, 0.1667, 0.1766], ["N", 0.5, 0.5, 0.1766], ["N", 0.6667, 0.8333, 0.1766], ["N", 0.5, 0.0, 0.1766], ["N", 0.6667, 0.3333, 0.1766], ["N", 0.8333, 0.6667, 0.1766], ["N", 0.8333, 0.1667, 0.1766], ["Ga", 0.0, 0.5, 0.2176], ["Ga", 0.1667, 0.8333, 0.2176], ["Ga", 0.0, 0.0, 0.2176], ["Ga", 0.1667, 0.3333, 0.2176], ["Ga", 0.3333, 0.6667, 0.2176], ["Ga", 0.3333, 0.1667, 0.2176], ["Ga", 0.5, 0.5, 0.2176], ["Ga", 0.6667, 0.8333, 0.2176], ["Ga", 0.5, 0.0, 0.2176], ["Ga", 0.6667, 0.3333, 0.2176], ["Ga", 0.8333, 0.6667, 0.2176], ["Ga", 0.8333, 0.1667, 0.2176], ["N", 0.1667, 0.6667, 0.231], ["N", 0.3333, 1.0, 0.231], ["N", 0.1667, 0.1667, 0.231], ["N", 0.3333, 0.5, 0.231], ["N", 0.5, 0.8333, 0.231], ["N", 0.5, 0.3333, 0.231], ["N", 0.6667, 0.6667, 0.231], ["N", 0.8333, 1.0, 0.231], ["N", 0.6667, 0.1667, 0.231], ["N", 0.8333, 0.5, 0.231], ["N", 0.0, 0.8333, 0.231], ["N", 1.0, 0.3333, 0.231], ["H", 0.3333, 1.0, 0.2524], ["H", 0.1667, 0.1667, 0.2524], ["H", 0.3333, 0.5, 0.2524], ["H", 0.5, 0.8333, 0.2524], ["H", 0.6667, 0.6667, 0.2524], ["H", 0.6667, 0.1667, 0.2524], ["H", 0.8333, 0.5, 0.2524], ["H", 0.0, 0.8333, 0.2524], ["H", 1.0, 0.3333, 0.2524], ["Hf", 0.0825, 0.0665, 0.7189], ["Ca", 0.6686, 0.5085, 0.9279], ["O", 0.0262, 0.8968, 0.6957], ["O", 0.4652, 0.0028, 0.7294], ["O", 0.1636, 0.3202, 0.6268], ["O", 0.2594, 0.0615, 0.8498], ["Hf", 0.4717, 0.8309, 0.7164], ["O", 0.9588, 0.4629, 0.9618], ["O", 0.622, 0.1717, 0.8428], ["O", 0.1334, 0.7987, 0.9606], ["O", 0.253, 0.0914, 0.7372], ["O", 0.4949, 0.3028, 0.9133], ["Hf", 0.9544, 0.5655, 0.8743], ["Ca", 0.1452, 0.6269, 0.9391], ["Hf", 0.5172, 0.8525, 0.9436], ["O", 0.4473, 0.2927, 0.8148], ["O", 0.665, 0.8476, 0.9628], ["O", 0.8197, 0.5831, 0.8482], ["Ca", 0.6152, 0.0345, 0.7694], ["Ca", 0.1989, 0.6773, 0.651], ["O", 0.0022, 0.944, 0.8205], ["Ca", 0.0159, 0.8558, 0.6479], ["O", 0.5569, 0.811, 0.6807], ["Hf", 0.4244, 0.6165, 0.8867], ["O", 0.696, 0.9714, 0.7262], ["O", 0.0534, 0.9203, 0.884], ["Ca", 0.8499, 0.3465, 0.6488], ["Hf", 0.0751, 0.0618, 0.856], ["Ca", 0.6844, 0.5067, 0.6469], ["O", 0.6678, 0.1654, 0.6776], ["Hf", 0.1645, 0.389, 0.7051], ["O", 0.455, 0.7424, 0.7541], ["Ca", 0.7706, 0.8213, 0.7034], ["O", 0.357, 0.4998, 0.6812], ["O", 0.3799, 0.9072, 0.8504], ["O", 0.1076, 0.4804, 0.7334], ["O", 0.3371, 0.9885, 0.9085], ["O", 0.3241, 0.4036, 0.7314], ["O", 0.986, 0.417, 0.8603], ["Hf", 0.5126, 0.4805, 0.7091], ["O", 0.8336, 0.2202, 0.7859], ["O", 0.0623, 0.7413, 0.7888], ["O", 0.5008, 0.8138, 0.9013], ["O", 0.6519, 0.8035, 0.6261], ["Ca", 0.6716, 0.985, 0.6488], ["O", 0.7391, 0.2512, 0.7293], ["O", 0.4522, 0.5549, 0.8495], ["O", 0.3549, 0.6872, 0.96], ["O", 0.9879, 0.3203, 0.6797], ["O", 0.1869, 0.2574, 0.7916], ["Ca", 0.3337, 0.3175, 0.6519], ["Ca", 0.3849, 0.294, 0.767], ["O", 0.6665, 0.5544, 0.9727], ["Ca", 0.8385, 0.2409, 0.8312], ["O", 0.0059, 0.0228, 0.626], ["O", 0.7519, 0.6649, 0.7974], ["Ca", 0.2756, 0.5296, 0.764], ["Hf", 0.4746, 0.1453, 0.9345], ["Hf", 0.8094, 0.311, 0.9365], ["O", 0.8385, 0.4699, 0.9086], ["O", 0.2003, 0.2845, 0.8541], ["Hf", 0.2198, 0.8844, 0.8749], ["Hf", 0.5474, 0.1966, 0.7097], ["O", 0.0157, 0.516, 0.6275], ["Ca", 0.3285, 0.3446, 0.9275], ["O", 0.2315, 0.4887, 0.8989], ["Hf", 0.4878, 0.1408, 0.6458], ["O", 0.3566, 0.6607, 0.6271], ["Ca", 0.9089, 0.3972, 0.7575], ["Ca", 0.6074, 0.5037, 0.8294], ["O", 0.9925, 0.0046, 0.9611], ["Ca", 0.2528, 0.7533, 0.8135], ["Hf", 0.4348, 0.1141, 0.8277], ["O", 0.6552, 0.311, 0.6261], ["O", 0.4821, 0.9911, 0.963], ["Hf", 0.2937, 0.4082, 0.8198], ["O", 0.8524, 0.6771, 0.6263], ["O", 0.3502, 0.1651, 0.6247], ["O", 0.6426, 0.133, 0.9181], ["O", 0.322, 0.1525, 0.9591], ["O", 0.939, 0.269, 0.9136], ["O", 0.1641, 0.3242, 0.9614], ["Ca", 0.2345, 0.9042, 0.7094], ["O", 0.3829, 0.0026, 0.7933], ["O", 0.0872, 0.7321, 0.845], ["Hf", 0.8215, 0.1511, 0.707], ["O", 0.8405, 0.1734, 0.963], ["O", 0.8523, 0.1713, 0.6265], ["O", 0.5104, 0.5615, 0.9137], ["O", 0.1538, 0.2081, 0.6832], ["O", 0.6488, 0.3004, 0.9601], ["O", 0.6982, 0.9001, 0.7873], ["Hf", 0.9361, 0.7377, 0.8178], ["Hf", 0.6201, 0.7089, 0.7738], ["O", 0.6327, 0.6479, 0.7346], ["O", 0.501, 0.5004, 0.6265], ["O", 0.9758, 0.9565, 0.7517], ["O", 0.5476, 0.3481, 0.7337], ["O", 0.5068, 0.0007, 0.625], ["O", 0.4591, 0.5279, 0.7903], ["O", 0.9314, 0.1302, 0.8583], ["O", 0.8576, 0.0326, 0.6783], ["O", 0.2176, 0.5292, 0.8101], ["O", 0.6399, 0.6219, 0.6789], ["Ca", 0.9319, 0.0803, 0.7821], ["O", 0.3869, 0.0664, 0.6816], ["Hf", 0.0099, 0.1712, 0.6497], ["Hf", 0.0693, 0.3131, 0.8812], ["Ca", 0.1271, 0.9528, 0.9335], ["O", 0.2856, 0.7435, 0.6983], ["O", 0.0032, 0.2021, 0.7282], ["Hf", 0.5037, 0.6577, 0.6509], ["Hf", 0.0029, 0.171, 0.9432], ["Ca", 0.5756, 0.0195, 0.8781], ["O", 0.1171, 0.7021, 0.8976], ["Ca", 0.1591, 0.9725, 0.7781], ["O", 0.1858, 0.8418, 0.6284], ["O", 0.5303, 0.3374, 0.6797], ["O", 0.1142, 0.1803, 0.9078]]}, "structure_after_r2scan": {"lattice_angstrom": [[9.567, 5.524, 0.0], [-9.567, 5.524, 0.0], [0.0, 0.0, 47.74]], "sites_fractional": [["Ga", 0.0079, 0.5069, 0.5891], ["Ga", 0.1738, 0.8371, 0.5898], ["Ga", 0.0039, 0.0042, 0.5871], ["Ga", 0.1701, 0.336, 0.5879], ["Ga", 0.3387, 0.668, 0.5883], ["Ga", 0.3361, 0.167, 0.5861], ["Ga", 0.5033, 0.502, 0.5874], ["Ga", 0.6693, 0.8296, 0.5877], ["Ga", 0.5023, 0.9983, 0.586], ["Ga", 0.6692, 0.3336, 0.5865], ["Ga", 0.8408, 0.6699, 0.5882], ["Ga", 0.8392, 0.1698, 0.5867], ["N", 0.1741, 0.6713, 0.5748], ["N", 0.3373, 0.0012, 0.5737], ["N", 0.1706, 0.1698, 0.5739], ["N", 0.3365, 0.5011, 0.5745], ["N", 0.5043, 0.833, 0.5741], ["N", 0.5035, 0.336, 0.5739], ["N", 0.6711, 0.666, 0.5741], ["N", 0.8344, 0.9999, 0.5745], ["N", 0.6709, 0.1674, 0.574], ["N", 0.8375, 0.5006, 0.5746], ["N", 0.007, 0.8383, 0.5748], ["N", 0.0046, 0.3373, 0.5744], ["Ga", 0.1677, 0.6676, 0.534], ["Ga", 0.3329, 0.9993, 0.5332], ["Ga", 0.167, 0.1673, 0.5332], ["Ga", 0.3335, 0.5002, 0.5335], ["Ga", 0.5003, 0.8328, 0.5333], ["Ga", 0.5006, 0.3341, 0.5331], ["Ga", 0.6675, 0.6665, 0.5334], ["Ga", 0.8331, 0.9996, 0.5334], ["Ga", 0.6673, 0.1669, 0.5331], ["Ga", 0.8344, 0.5005, 0.5337], ["Ga", 0.0014, 0.834, 0.5339], ["Ga", 0.001, 0.3347, 0.5336], ["N", 0.0, 0.5, 0.5199], ["N", 0.1667, 0.8333, 0.5199], ["N", 0.0, 0.0, 0.5199], ["N", 0.1667, 0.3333, 0.5199], ["N", 0.3333, 0.6667, 0.5199], ["N", 0.3333, 0.1667, 0.5199], ["N", 0.5, 0.5, 0.5199], ["N", 0.6667, 0.8333, 0.5199], ["N", 0.5, 0.0, 0.5199], ["N", 0.6667, 0.3333, 0.5199], ["N", 0.8333, 0.6667, 0.5199], ["N", 0.8333, 0.1667, 0.5199], ["Ga", 0.0, 0.5, 0.4789], ["Ga", 0.1667, 0.8333, 0.4789], ["Ga", 0.0, 0.0, 0.4789], ["Ga", 0.1667, 0.3333, 0.4789], ["Ga", 0.3333, 0.6667, 0.4789], ["Ga", 0.3333, 0.1667, 0.4789], ["Ga", 0.5, 0.5, 0.4789], ["Ga", 0.6667, 0.8333, 0.4789], ["Ga", 0.5, 0.0, 0.4789], ["Ga", 0.6667, 0.3333, 0.4789], ["Ga", 0.8333, 0.6667, 0.4789], ["Ga", 0.8333, 0.1667, 0.4789], ["N", 0.1667, 0.6667, 0.4655], ["N", 0.3333, 1.0, 0.4655], ["N", 0.1667, 0.1667, 0.4655], ["N", 0.3333, 0.5, 0.4655], ["N", 0.5, 0.8333, 0.4655], ["N", 0.5, 0.3333, 0.4655], ["N", 0.6667, 0.6667, 0.4655], ["N", 0.8333, 1.0, 0.4655], ["N", 0.6667, 0.1667, 0.4655], ["N", 0.8333, 0.5, 0.4655], ["N", 0.0, 0.8333, 0.4655], ["N", 1.0, 0.3333, 0.4655], ["Ga", 0.1667, 0.6667, 0.4245], ["Ga", 0.3333, 1.0, 0.4245], ["Ga", 0.1667, 0.1667, 0.4245], ["Ga", 0.3333, 0.5, 0.4245], ["Ga", 0.5, 0.8333, 0.4245], ["Ga", 0.5, 0.3333, 0.4245], ["Ga", 0.6667, 0.6667, 0.4245], ["Ga", 0.8333, 1.0, 0.4245], ["Ga", 0.6667, 0.1667, 0.4245], ["Ga", 0.8333, 0.5, 0.4245], ["Ga", 0.0, 0.8333, 0.4245], ["Ga", 1.0, 0.3333, 0.4245], ["N", 0.0, 0.5, 0.4111], ["N", 0.1667, 0.8333, 0.4111], ["N", 0.0, 0.0, 0.4111], ["N", 0.1667, 0.3333, 0.4111], ["N", 0.3333, 0.6667, 0.4111], ["N", 0.3333, 0.1667, 0.4111], ["N", 0.5, 0.5, 0.4111], ["N", 0.6667, 0.8333, 0.4111], ["N", 0.5, 0.0, 0.4111], ["N", 0.6667, 0.3333, 0.4111], ["N", 0.8333, 0.6667, 0.4111], ["N", 0.8333, 0.1667, 0.4111], ["Ga", 0.0, 0.5, 0.3701], ["Ga", 0.1667, 0.8333, 0.3701], ["Ga", 0.0, 0.0, 0.3701], ["Ga", 0.1667, 0.3333, 0.3701], ["Ga", 0.3333, 0.6667, 0.3701], ["Ga", 0.3333, 0.1667, 0.3701], ["Ga", 0.5, 0.5, 0.3701], ["Ga", 0.6667, 0.8333, 0.3701], ["Ga", 0.5, 0.0, 0.3701], ["Ga", 0.6667, 0.3333, 0.3701], ["Ga", 0.8333, 0.6667, 0.3701], ["Ga", 0.8333, 0.1667, 0.3701], ["N", 0.1667, 0.6667, 0.3567], ["N", 0.3333, 1.0, 0.3567], ["N", 0.1667, 0.1667, 0.3567], ["N", 0.3333, 0.5, 0.3567], ["N", 0.5, 0.8333, 0.3567], ["N", 0.5, 0.3333, 0.3567], ["N", 0.6667, 0.6667, 0.3567], ["N", 0.8333, 1.0, 0.3567], ["N", 0.6667, 0.1667, 0.3567], ["N", 0.8333, 0.5, 0.3567], ["N", 0.0, 0.8333, 0.3567], ["N", 1.0, 0.3333, 0.3567], ["H", 0.3333, 1.0, 0.3353], ["H", 0.1667, 0.1667, 0.3353], ["H", 0.3333, 0.5, 0.3353], ["H", 0.5, 0.8333, 0.3353], ["H", 0.6667, 0.6667, 0.3353], ["H", 0.6667, 0.1667, 0.3353], ["H", 0.8333, 0.5, 0.3353], ["H", 0.0, 0.8333, 0.3353], ["H", 1.0, 0.3333, 0.3353], ["Ga", 0.9907, 0.4934, 0.0001], ["Ga", 0.1566, 0.8248, 0.9979], ["Ga", 0.9934, 0.9953, 0.0], ["Ga", 0.1671, 0.3329, 0.0006], ["Ga", 0.3331, 0.6662, 0.9996], ["Ga", 0.3255, 0.1617, 0.9985], ["Ga", 0.5199, 0.5091, 0.0006], ["Ga", 0.6659, 0.8373, 0.0012], ["Ga", 0.4931, 0.9998, 0.0013], ["Ga", 0.6604, 0.3325, 0.999], ["Ga", 0.8107, 0.6545, 0.0004], ["Ga", 0.8293, 0.1666, 0.0015], ["N", 0.1626, 0.6603, 0.0124], ["N", 0.3232, 0.9949, 0.0129], ["N", 0.1622, 0.1631, 0.0132], ["N", 0.3401, 0.5004, 0.0112], ["N", 0.4959, 0.834, 0.0137], ["N", 0.4933, 0.3289, 0.0128], ["N", 0.6645, 0.6778, 0.0172], ["N", 0.832, 0.0021, 0.014], ["N", 0.6622, 0.1664, 0.0136], ["N", 0.8265, 0.4962, 0.0137], ["N", 0.988, 0.8245, 0.0119], ["N", 0.0, 0.3324, 0.0139], ["Ga", 0.1662, 0.6661, 0.0537], ["Ga", 0.3314, 0.9993, 0.0539], ["Ga", 0.1665, 0.166, 0.0541], ["Ga", 0.3351, 0.5005, 0.0536], ["Ga", 0.4997, 0.8334, 0.0545], ["Ga", 0.4989, 0.3321, 0.0539], ["Ga", 0.6669, 0.6683, 0.0562], ["Ga", 0.8333, 1.0, 0.0546], ["Ga", 0.6661, 0.167, 0.0544], ["Ga", 0.8324, 0.4995, 0.0544], ["Ga", 0.9981, 0.8318, 0.0535], ["Ga", 0.0002, 0.3335, 0.0545], ["N", 0.0, 0.5, 0.0678], ["N", 0.1667, 0.8333, 0.0678], ["N", 0.0, 0.0, 0.0678], ["N", 0.1667, 0.3333, 0.0678], ["N", 0.3333, 0.6667, 0.0678], ["N", 0.3333, 0.1667, 0.0678], ["N", 0.5, 0.5, 0.0678], ["N", 0.6667, 0.8333, 0.0678], ["N", 0.5, 0.0, 0.0678], ["N", 0.6667, 0.3333, 0.0678], ["N", 0.8333, 0.6667, 0.0678], ["N", 0.8333, 0.1667, 0.0678], ["Ga", 0.0, 0.5, 0.1088], ["Ga", 0.1667, 0.8333, 0.1088], ["Ga", 0.0, 0.0, 0.1088], ["Ga", 0.1667, 0.3333, 0.1088], ["Ga", 0.3333, 0.6667, 0.1088], ["Ga", 0.3333, 0.1667, 0.1088], ["Ga", 0.5, 0.5, 0.1088], ["Ga", 0.6667, 0.8333, 0.1088], ["Ga", 0.5, 0.0, 0.1088], ["Ga", 0.6667, 0.3333, 0.1088], ["Ga", 0.8333, 0.6667, 0.1088], ["Ga", 0.8333, 0.1667, 0.1088], ["N", 0.1667, 0.6667, 0.1222], ["N", 0.3333, 1.0, 0.1222], ["N", 0.1667, 0.1667, 0.1222], ["N", 0.3333, 0.5, 0.1222], ["N", 0.5, 0.8333, 0.1222], ["N", 0.5, 0.3333, 0.1222], ["N", 0.6667, 0.6667, 0.1222], ["N", 0.8333, 1.0, 0.1222], ["N", 0.6667, 0.1667, 0.1222], ["N", 0.8333, 0.5, 0.1222], ["N", 0.0, 0.8333, 0.1222], ["N", 1.0, 0.3333, 0.1222], ["Ga", 0.1667, 0.6667, 0.1632], ["Ga", 0.3333, 1.0, 0.1632], ["Ga", 0.1667, 0.1667, 0.1632], ["Ga", 0.3333, 0.5, 0.1632], ["Ga", 0.5, 0.8333, 0.1632], ["Ga", 0.5, 0.3333, 0.1632], ["Ga", 0.6667, 0.6667, 0.1632], ["Ga", 0.8333, 1.0, 0.1632], ["Ga", 0.6667, 0.1667, 0.1632], ["Ga", 0.8333, 0.5, 0.1632], ["Ga", 0.0, 0.8333, 0.1632], ["Ga", 1.0, 0.3333, 0.1632], ["N", 0.0, 0.5, 0.1766], ["N", 0.1667, 0.8333, 0.1766], ["N", 0.0, 0.0, 0.1766], ["N", 0.1667, 0.3333, 0.1766], ["N", 0.3333, 0.6667, 0.1766], ["N", 0.3333, 0.1667, 0.1766], ["N", 0.5, 0.5, 0.1766], ["N", 0.6667, 0.8333, 0.1766], ["N", 0.5, 0.0, 0.1766], ["N", 0.6667, 0.3333, 0.1766], ["N", 0.8333, 0.6667, 0.1766], ["N", 0.8333, 0.1667, 0.1766], ["Ga", 0.0, 0.5, 0.2176], ["Ga", 0.1667, 0.8333, 0.2176], ["Ga", 0.0, 0.0, 0.2176], ["Ga", 0.1667, 0.3333, 0.2176], ["Ga", 0.3333, 0.6667, 0.2176], ["Ga", 0.3333, 0.1667, 0.2176], ["Ga", 0.5, 0.5, 0.2176], ["Ga", 0.6667, 0.8333, 0.2176], ["Ga", 0.5, 0.0, 0.2176], ["Ga", 0.6667, 0.3333, 0.2176], ["Ga", 0.8333, 0.6667, 0.2176], ["Ga", 0.8333, 0.1667, 0.2176], ["N", 0.1667, 0.6667, 0.231], ["N", 0.3333, 1.0, 0.231], ["N", 0.1667, 0.1667, 0.231], ["N", 0.3333, 0.5, 0.231], ["N", 0.5, 0.8333, 0.231], ["N", 0.5, 0.3333, 0.231], ["N", 0.6667, 0.6667, 0.231], ["N", 0.8333, 1.0, 0.231], ["N", 0.6667, 0.1667, 0.231], ["N", 0.8333, 0.5, 0.231], ["N", 0.0, 0.8333, 0.231], ["N", 1.0, 0.3333, 0.231], ["H", 0.3333, 1.0, 0.2524], ["H", 0.1667, 0.1667, 0.2524], ["H", 0.3333, 0.5, 0.2524], ["H", 0.5, 0.8333, 0.2524], ["H", 0.6667, 0.6667, 0.2524], ["H", 0.6667, 0.1667, 0.2524], ["H", 0.8333, 0.5, 0.2524], ["H", 0.0, 0.8333, 0.2524], ["H", 1.0, 0.3333, 0.2524], ["Hf", 0.0739, 0.0687, 0.7172], ["Ca", 0.665, 0.5136, 0.9276], ["O", 0.0273, 0.8998, 0.6947], ["O", 0.4684, 0.0188, 0.7293], ["O", 0.1665, 0.3227, 0.6266], ["O", 0.2507, 0.067, 0.8516], ["Hf", 0.4754, 0.8458, 0.7167], ["O", 0.9558, 0.4641, 0.9622], ["O", 0.608, 0.168, 0.8401], ["O", 0.1312, 0.7994, 0.9605], ["O", 0.2373, 0.0913, 0.7377], ["O", 0.4904, 0.3063, 0.9138], ["Hf", 0.9464, 0.5664, 0.8741], ["Ca", 0.1385, 0.626, 0.9387], ["Hf", 0.5108, 0.8456, 0.9436], ["O", 0.4301, 0.2916, 0.8141], ["O", 0.6592, 0.841, 0.9625], ["O", 0.8077, 0.5808, 0.8486], ["Ca", 0.6034, 0.0347, 0.7708], ["Ca", 0.201, 0.683, 0.651], ["O", 0.9948, 0.943, 0.8212], ["Ca", 0.0134, 0.8569, 0.6475], ["O", 0.5592, 0.8189, 0.6813], ["Hf", 0.4189, 0.6194, 0.8861], ["O", 0.697, 0.988, 0.727], ["O", 0.0409, 0.9161, 0.8846], ["Ca", 0.8534, 0.3542, 0.6482], ["Hf", 0.0627, 0.0603, 0.857], ["Ca", 0.6852, 0.5136, 0.6478], ["O", 0.6685, 0.1701, 0.6766], ["Hf", 0.164, 0.3961, 0.7051], ["O", 0.4534, 0.7572, 0.7545], ["Ca", 0.7703, 0.8291, 0.7053], ["O", 0.3571, 0.5063, 0.6811], ["O", 0.3676, 0.9089, 0.8498], ["O", 0.105, 0.4893, 0.7325], ["O", 0.3336, 0.9918, 0.9081], ["O", 0.3219, 0.4133, 0.7316], ["O", 0.975, 0.4161, 0.8599], ["Hf", 0.5108, 0.4891, 0.7096], ["O", 0.8219, 0.2294, 0.7844], ["O", 0.0415, 0.7332, 0.7887], ["O", 0.4946, 0.8166, 0.9012], ["O", 0.6541, 0.809, 0.6263], ["Ca", 0.6754, 0.9904, 0.6492], ["O", 0.7501, 0.2795, 0.7262], ["O", 0.4415, 0.5529, 0.8493], ["O", 0.3476, 0.6831, 0.96], ["O", 0.9887, 0.3265, 0.6791], ["O", 0.1738, 0.2642, 0.7898], ["Ca", 0.3361, 0.3214, 0.6522], ["Ca", 0.3711, 0.2933, 0.7663], ["O", 0.6648, 0.555, 0.9725], ["Ca", 0.8271, 0.2387, 0.8303], ["O", 0.005, 0.0259, 0.626], ["O", 0.7409, 0.6682, 0.7983], ["Ca", 0.2732, 0.5417, 0.7635], ["Hf", 0.4724, 0.1477, 0.9344], ["Hf", 0.8062, 0.3143, 0.9366], ["O", 0.8348, 0.4743, 0.909], ["O", 0.185, 0.2834, 0.8524], ["Hf", 0.2101, 0.8855, 0.8751], ["Hf", 0.5527, 0.2118, 0.7093], ["O", 0.0224, 0.5196, 0.627], ["Ca", 0.3234, 0.3473, 0.9267], ["O", 0.2274, 0.4884, 0.898], ["Hf", 0.4923, 0.1458, 0.6456], ["O", 0.3589, 0.6667, 0.6271], ["Ca", 0.9071, 0.4166, 0.7575], ["Ca", 0.5952, 0.5009, 0.8291], ["O", 0.9893, 0.0062, 0.961], ["Ca", 0.2394, 0.7552, 0.8131], ["Hf", 0.4174, 0.1125, 0.8272], ["O", 0.6573, 0.3181, 0.6261], ["O", 0.4839, 0.9906, 0.9622], ["Hf", 0.282, 0.4099, 0.8188], ["O", 0.8528, 0.6769, 0.6259], ["O", 0.3547, 0.1708, 0.6246], ["O", 0.6414, 0.1442, 0.9164], ["O", 0.3191, 0.1507, 0.9593], ["O", 0.9405, 0.2783, 0.9142], ["O", 0.1598, 0.3225, 0.9613], ["Ca", 0.2386, 0.9181, 0.7088], ["O", 0.357, 0.9986, 0.7932], ["O", 0.0765, 0.7329, 0.845], ["Hf", 0.8229, 0.1644, 0.7066], ["O", 0.8356, 0.1719, 0.9625], ["O", 0.8543, 0.1763, 0.6263], ["O", 0.505, 0.5652, 0.9132], ["O", 0.1547, 0.2151, 0.683], ["O", 0.6443, 0.2986, 0.9604], ["O", 0.6939, 0.9083, 0.7881], ["Hf", 0.9238, 0.7365, 0.8187], ["Hf", 0.6147, 0.716, 0.7748], ["O", 0.6269, 0.6549, 0.7355], ["O", 0.5028, 0.5064, 0.6269], ["O", 0.953, 0.9527, 0.7485], ["O", 0.5406, 0.3532, 0.7342], ["O", 0.5093, 0.0042, 0.625], ["O", 0.4509, 0.5344, 0.7901], ["O", 0.9183, 0.1288, 0.8592], ["O", 0.8616, 0.0401, 0.6793], ["O", 0.209, 0.5345, 0.8094], ["O", 0.642, 0.6307, 0.6797], ["Ca", 0.9248, 0.097, 0.7774], ["O", 0.3894, 0.0808, 0.6815], ["Hf", 0.0117, 0.1765, 0.6494], ["Hf", 0.0601, 0.314, 0.8806], ["Ca", 0.1247, 0.9547, 0.9339], ["O", 0.2906, 0.7577, 0.6984], ["O", 0.003, 0.2109, 0.7282], ["Hf", 0.5054, 0.6643, 0.6512], ["Hf", 0.9988, 0.1719, 0.9428], ["Ca", 0.5645, 0.0213, 0.8775], ["O", 0.1121, 0.7019, 0.8972], ["Ca", 0.134, 0.9645, 0.7771], ["O", 0.1849, 0.8446, 0.6279], ["O", 0.5344, 0.3495, 0.6802], ["O", 0.1069, 0.1792, 0.9069]]}, "definitions": "The barrier for holes is the channel's valence edge less the insulator's, and that for electrons is the insulator's conduction edge less the channel's. By our own rule, the glass's valence edge passes over one filled level for every 20 anions, which in oxides usually puts it 0.2 to 0.7 eV under the highest, and with nitrogen can put it further. Its conduction edge passes over up to as many empty levels that are spread over fewer than ten atoms.", "run_times": ["r²SCAN and HSE06 on the channel's crystal (4 atoms): 11 s on 16 vCPUs (Intel Xeon).", "melt, quench and vibrations of the glass with PET-MAD, 6 runs (105 atoms): 2,150 to 2,675 s each on 4 vCPUs (AMD EPYC).", "r²SCAN relaxation of the glass in the DFT code, 6 runs (105 atoms): 153 to 1,442 s each on 16 vCPUs (AMD EPYC, Intel Xeon).", "levels of the glass in the DFT code, once with HSE06 and twice with dielectric-dependent PBE0, 6 runs (105 atoms): 426 to 1,017 s each on 16 vCPUs (AMD EPYC, Intel Xeon).", "melt and quench of the insulator on the channel with PET-MAD, 10 runs (287 atoms): 687 to 2,300 s each on 16 vCPUs (AMD EPYC, Intel Xeon).", "r²SCAN relaxation of the stack in the DFT code, 10 runs (377 atoms): 461 to 1,444 s each on 16 vCPUs (AMD EPYC, Intel Xeon)."]}